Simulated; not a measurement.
{"formula": "Ca(SCN)2", "space_group": "C2/c", "property": "spin–orbit splittings at the band edges", "method": {"name": "r²SCAN with spin–orbit coupling", "program": "dft", "known_error": "In our tests on 11 semiconductors with no atom heavier than tellurium, r²SCAN's split-off energies were typically 5% under the measured ones (in Carrier and Wei, arXiv:cond-mat/0403409), while its gaps are usually too narrow, and its spin splittings have had only one test against measurement (Sakano et al., arXiv:1205.3005)."}, "notes": ["The bands, and so the gap, were made self-consistent with spin–orbit coupling, with no atom moved.", "The crystal has an inversion, which with time reversal keeps every level twofold, so no band's spins are split.", "Coordinates of k are in the reciprocal axes of the conventional cell.", "The remaining notes are on the crystal's structure and ground state.", "The gap in r²SCAN is typically 20 to 30% too narrow, by our tests."], "structure": {"cell": {"a": 9.754, "b": 6.404, "c": 7.761, "beta": 90.29}, "sites": [["Ca", "4e", 0, 0.0883, 0.25], ["C", "8f", 0.1162, 0.3599, 0.8979], ["N", "8f", 0.0566, 0.2128, 0.95], ["S", "8f", 0.2006, 0.4426, 0.3233]], "relaxed_in": "r²SCAN", "starting_structure": "a measured one from the Crystallography Open Database"}, "values": {"r²SCAN_gap_without_the_coupling_eV": 3.82, "r²SCAN_gap_with_the_coupling_eV": 3.82, "valence_top_at": "near k = (0.58, 0, 0.42)", "conduction_bottom_at": "near k = (0, 0.5, 0)", "valence_spin_splitting_meV": 0, "valence_spin_splitting_coefficient_α_eV_Å": 0, "conduction_spin_splitting_meV": 0, "conduction_spin_splitting_coefficient_α_eV_Å": 0}, "ground_state": {"method": "r²SCAN", "program": "dft", "energy_above_hull_meV_per_atom": 193, "magnetic_order": "none"}, "notes_on_the_results": {"notes": ["Without the coupling, neither edge is a threefold level that lies clear of the other bands, so no split-off energy is given."]}, "run_times": {"this_property": ["r²SCAN+SOC single point with band energies (14 atoms, 48 k-points, with a search for the band edges over many further k-points): 11 s on 16 vCPUs (AMD EPYC)."]}}